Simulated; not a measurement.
{"guest": "H", "face": "Co(0001)", "about": "H on the face and between the atoms under it. That bears on whether it gathers at the face of a growing film of Co, or is buried in it.", "coverage": "7 H atoms in the cell, or 14.7 on each nm². One goes under the face while the others stay on their sites.", "method": "Plane-wave PAW DFT in VASP 6.6.1, with its usual datasets at 450 eV. rev-vdW-DF2 made the structures, from the proposals of the learned potential PET-MAD. RPBE, BEEF-vdW and r²SCAN+rVV10 are single points on those, with all lengths scaled to each one's own lattice. The face is an ideal one, in a small cell with no other defect, and energies are electronic unless they say otherwise. The slab is Co54, 10.0 Å thick with its lowest 18 atoms held, in a cell of 0.48 nm² by 23.5 Å. Its k-mesh is 3×3 for structures and 5×5 for energies, which are extrapolated from a Gaussian smearing of 0.2 eV, and have a dipole correction. The slab is a ferromagnet in every run, and rev-vdW-DF2's nonlocal term has its form for spin. Against rev-vdW-DF2's, lengths are +1.7% in RPBE, +1.2% in BEEF-vdW, -0.2% in r²SCAN+rVV10. A depth is measured from the surface that a ball of radius 4 Å traces as it rolls over the film's nuclei. An atom is on the face where that is negative, shallow down to 2.15 Å, and deep from there to 4.3 Å.", "search": "PET-MAD relaxed 64 layers on the lone atom's sites, and DFT 3 of them. The layer is the lowest whose atoms all stay apart and on the face. The atom that goes under is PET-MAD's most weakly bound, among those whose removal moves no other by over 0.9 Å, if there are any. PET-MAD relaxed 480 starts of that atom, on the face and under it, and found 52 minima that leave the other atoms on their sites. DFT relaxed the lowest few of each zone, and also started in up to three shallow holes where PET-MAD has no minimum. A zone's state is the lowest that ended there. Any structure in which whole planes of the film had slid was set aside, even if lower, since these values are for the unfaulted film. PET-MAD then tried 96 bands between near minima, and 48 pushes of the atom. A top is the highest saddle that DFT converged on the lowest route that was found between two states, and was followed down on both sides. A route may begin at any site on the face whose depth is less than −0.8 Å, since moves along the face are taken to be easier. A lower state or route may exist, and a hop this near the face needn't have the bulk's barrier.", "known_errors": ["Our check against measurements, mostly quoted ones, had only lone atoms in pure metals, with no halogen and only two on a lattice site. It added the interstitials' zero-point energies. For the deepest H's energy against the enthalpy of solution in the bulk, in 14 cases (H), rev-vdW-DF2 was off by a mean 0.11 eV (24% of their mean size), and by 21% in the changes between them, which met our mark. The first figure is 42% in RPBE, 52% in BEEF-vdW and 23% in r²SCAN+rVV10. For the face's state against the deepest, beside the enthalpy of segregation, in 15 cases (C, S, Si and H), rev-vdW-DF2 was off by a mean 0.29 eV (23% of their mean size), and by 56% in the changes between them, which missed our mark. The first figure is 25% in RPBE, 25% in BEEF-vdW and 30% in r²SCAN+rVV10. Those on a lattice site were off by 0.70 eV (50%) and 0.75 eV (79%), against measurements that we had marked beforehand as weak.", "For the barriers against measured ones, most of which are of diffusion in the bulk and were set beside the inner hop's, in 15 cases (C, H, N and O), rev-vdW-DF2 was off by a mean 0.24 eV (18% of their mean size), and by 34% in the changes between them, which missed our mark. The first figure is 17% in RPBE, 19% in BEEF-vdW and 19% in r²SCAN+rVV10.", "In random samples, the differences between a case's states and tops moved by a mean 0.01 eV (1% of their mean size) and at most 0.10 eV, in 174 cases, with two more k-points each way in rev-vdW-DF2. Lone atoms' formation energies then moved by a mean 0.01 eV (1% of their mean size) and at most 0.14 eV, in 171 cases. The Bader charges' grid wasn't tested.", "Our DFT code, a second code with its own datasets, differed on the energies between states and tops by a mean 0.02 eV (1% of their mean size) and at most 0.14 eV, in 122 cases, and in r²SCAN+rVV10 by a mean 0.02 eV (1% of their mean size) and at most 0.15 eV, in 122 cases. It didn't repeat the formation energies.", "On lattice sites, a larger slab moved those differences in rev-vdW-DF2 by a mean 0.11 eV (13% of their mean size) and at most 0.53 eV, in 18 cases, and the formation energies by a mean 0.09 eV (5% of their mean size) and at most 0.59 eV, in 20 cases.", "Between the atoms, a larger slab moved those differences in rev-vdW-DF2 by a mean 0.08 eV (4% of their mean size) and at most 0.37 eV, in 9 cases, and the formation energies by a mean 0.05 eV (4% of their mean size) and at most 0.20 eV, in 9 cases.", "With three times the starts, on the same potential, 1 of 119 states and 1 of 15 tops were new or over 0.05 eV lower."], "states": {"on the face": {"mean_formation_energy_eV": {"from": "½ H2, in the gas", "rev-vdW-DF2": -0.49, "RPBE": -0.33, "BEEF-vdW": -0.28, "r²SCAN+rVV10": -0.51, "range": "0.23 eV, 57% of their mean size", "signs": "agree"}, "in_rev-vdW-DF2": {"depth_Å": -1.2, "height_over_the_clean_face's_outermost_atoms_Å": 0.96, "nearest_neighbours_Å": {"Co": [1.67, 1.73, 1.73]}, "nearest_other_guest_Å": 2.45, "bader_charge_e": -0.24, "largest_move_of_a_film_atom_Å": 0.04, "strain_energy_of_the_film_without_its_guests_on_the_structures_mesh_eV": 0.04, "change_of_the_cell's_moment_μB": -2.5, "wavenumbers_cm-1": "912 1000 1205", "it_and_its_neighbours_Å": "H 0.00 0.00 0.96; Co -1.21 0.70 0.03; Co 1.26 0.71 0.01; Co 0.02 -1.44 0.01; H -1.20 2.14 0.94; H 1.26 3.56 1.00; H 2.52 0.00 0.96; H 1.26 -2.18 0.96; H -2.45 -0.03 0.94; H -3.71 2.14 0.94"}}, "shallow": {"energy_over_that_on_the_face_eV": {"rev-vdW-DF2": 0.59, "RPBE": 0.53, "BEEF-vdW": 0.54, "r²SCAN+rVV10": 0.59, "range": "0.06 eV, 11% of their mean size", "signs": "agree"}, "in_rev-vdW-DF2": {"depth_Å": 0.65, "height_over_the_clean_face's_outermost_atoms_Å": -0.88, "nearest_neighbours_Å": {"Co": [1.74, 1.74, 1.74, 1.81, 1.81, 1.85]}, "nearest_other_guest_Å": 2.4, "bader_charge_e": -0.24, "largest_move_of_a_film_atom_Å": 0.09, "strain_energy_of_the_film_without_its_guests_on_the_structures_mesh_eV": 0.16, "change_of_the_cell's_moment_μB": -2.3, "wavenumbers_cm-1": "870 1007 1015", "it_and_its_neighbours_Å": "H 0.00 0.00 -0.88; Co -1.27 0.73 0.05; Co 0.05 -1.48 0.03; Co 1.31 0.69 0.03; Co -1.24 -0.74 -1.96; Co 0.02 1.45 -1.96; Co 1.29 -0.74 -1.98; H -1.15 -2.17 0.98; H 1.27 -0.73 1.02; H -1.23 2.14 0.99; H -2.47 -0.01 0.99; H 1.31 2.09 0.98; H -3.70 -2.15 0.99"}}, "deep": {"energy_over_that_on_the_face_eV": {"rev-vdW-DF2": 0.54, "RPBE": 0.5, "BEEF-vdW": 0.51, "r²SCAN+rVV10": 0.53, "range": "0.04 eV, 8% of their mean size", "signs": "agree"}, "in_rev-vdW-DF2": {"depth_Å": 2.74, "height_over_the_clean_face's_outermost_atoms_Å": -2.96, "nearest_neighbours_Å": {"Co": [1.78, 1.78, 1.78, 1.79, 1.79, 1.8]}, "nearest_other_guest_Å": 4.24, "bader_charge_e": -0.24, "largest_move_of_a_film_atom_Å": 0.08, "strain_energy_of_the_film_without_its_guests_on_the_structures_mesh_eV": 0.1, "change_of_the_cell's_moment_μB": -2.4, "wavenumbers_cm-1": "921 957 965", "it_and_its_neighbours_Å": "H 0.00 0.00 -2.96; Co 0.00 -1.46 -3.98; Co -1.26 0.73 -3.98; Co 1.26 0.73 -3.98; Co 0.00 1.46 -1.93; Co -1.27 -0.72 -1.93; Co 1.27 -0.73 -1.91; H -2.43 -0.01 0.97; H 0.00 1.43 1.03; H 1.23 -2.14 0.99; H 3.70 2.14 0.98; H 0.03 4.25 0.98; H 2.45 0.01 0.99"}}}, "barriers": {"rates": "By transition-state theory for one atom, at kT/h over the highest in free energy of the top and the two states, with no tunnelling or count of equivalent paths. Only that atom vibrates, harmonically and as in rev-vdW-DF2, with modes under 50 cm⁻¹ raised to that. At a top it has the two modes across its own motion.", "°C": [200, 300, 400], "from the face to the shallow state": {"route": "PET-MAD's route has 2 saddles, of which DFT tried the highest 2. DFT tried the tops of 3 routes.", "inward": {"barrier_eV": {"rev-vdW-DF2": 0.8, "RPBE": 0.71, "BEEF-vdW": 0.75, "r²SCAN+rVV10": 0.88, "range": "0.17 eV, 22% of their mean size"}, "rev-vdW-DF2_zero_point_change_to_the_top_eV": 0.02, "rev-vdW-DF2_prefactor_at_300_°C_per_s": "9.7e+12", "log10_rate_constant_per_s": {"rev-vdW-DF2": [4.3, 5.8, 6.9], "RPBE": [5.2, 6.6, 7.6], "BEEF-vdW": [4.8, 6.3, 7.3], "r²SCAN+rVV10": [3.4, 5.1, 6.3], "range": [1.8, 1.5, 1.3]}}, "outward": {"barrier_eV": {"rev-vdW-DF2": 0.21, "RPBE": 0.18, "BEEF-vdW": 0.21, "r²SCAN+rVV10": 0.28, "range": "0.10 eV, 45% of their mean size"}, "rev-vdW-DF2_zero_point_change_to_the_top_eV": 0.03, "rev-vdW-DF2_prefactor_at_300_°C_per_s": "9.2e+12", "log10_rate_constant_per_s": {"rev-vdW-DF2": [10.4, 10.9, 11.2], "RPBE": [10.7, 11.1, 11.4], "BEEF-vdW": [10.4, 10.9, 11.2], "r²SCAN+rVV10": [9.6, 10.2, 10.6], "range": [1.1, 0.9, 0.8]}}, "top_in_rev-vdW-DF2": {"depth_Å": -0.07, "height_over_the_clean_face's_outermost_atoms_Å": -0.21, "nearest_neighbours_Å": {"Co": [1.56, 1.56, 1.57]}, "nearest_other_guest_Å": 2.73, "bader_charge_e": -0.27, "largest_move_of_a_film_atom_Å": 0.14, "strain_energy_of_the_film_without_its_guests_on_the_structures_mesh_eV": 0.29, "change_of_the_cell's_moment_μB": -2.6, "wavenumbers_cm-1": "1672 1730", "it_and_its_neighbours_Å": "H 0.00 0.00 -0.21; Co 1.35 0.75 0.02; Co -1.34 0.77 0.04; Co 0.05 -1.56 -0.01; H -1.17 -2.18 0.99; H 2.45 -0.02 0.99; H -1.24 2.17 0.99; H -2.47 0.00 1.01; H 1.26 2.13 0.97; H 0.00 4.26 0.97"}, "minima_on_its_two_sides_in_rev-vdW-DF2": {"outer": {"is": "with a further guest on another site", "depth_Å": -1.16, "eV_against_the_top_on_the_structures_mesh": -0.78}, "inner": {"is": "with a further guest on another site", "depth_Å": 0.63, "eV_against_the_top_on_the_structures_mesh": -0.18}}}, "from the shallow state to the deep state": {"route": "PET-MAD's route has 5 saddles, of which DFT tried the highest 4. DFT tried the tops of 3 routes.", "inward": {"barrier_eV": {"rev-vdW-DF2": 0.56, "RPBE": 0.56, "BEEF-vdW": 0.56, "r²SCAN+rVV10": 0.67, "range": "0.11 eV, 19% of their mean size"}, "rev-vdW-DF2_zero_point_change_to_the_top_eV": 0.02, "rev-vdW-DF2_prefactor_at_300_°C_per_s": "9.3e+12", "log10_rate_constant_per_s": {"rev-vdW-DF2": [6.7, 7.8, 8.6], "RPBE": [6.7, 7.9, 8.7], "BEEF-vdW": [6.7, 7.8, 8.6], "r²SCAN+rVV10": [5.6, 6.9, 7.8], "range": [1.1, 1.0, 0.9]}}, "outward": {"barrier_eV": {"rev-vdW-DF2": 0.61, "RPBE": 0.59, "BEEF-vdW": 0.6, "r²SCAN+rVV10": 0.73, "range": "0.14 eV, 22% of their mean size"}, "rev-vdW-DF2_zero_point_change_to_the_top_eV": 0.02, "rev-vdW-DF2_prefactor_at_300_°C_per_s": "9.3e+12", "log10_rate_constant_per_s": {"rev-vdW-DF2": [6.2, 7.4, 8.2], "RPBE": [6.4, 7.6, 8.4], "BEEF-vdW": [6.3, 7.5, 8.3], "r²SCAN+rVV10": [4.9, 6.3, 7.3], "range": [1.5, 1.3, 1.1]}}, "top_in_rev-vdW-DF2": {"depth_Å": 1.17, "height_over_the_clean_face's_outermost_atoms_Å": -1.19, "nearest_neighbours_Å": {"Co": [1.55, 1.57, 1.59]}, "nearest_other_guest_Å": 2.63, "bader_charge_e": -0.23, "largest_move_of_a_film_atom_Å": 0.27, "strain_energy_of_the_film_without_its_guests_on_the_structures_mesh_eV": 0.42, "change_of_the_cell's_moment_μB": -2.5, "wavenumbers_cm-1": "1506 1699", "it_and_its_neighbours_Å": "H 0.00 0.00 -1.19; Co 0.05 -0.55 0.25; Co -1.31 0.26 -2.01; Co 1.33 0.25 -2.01; H -1.22 -1.26 1.06; H 1.30 0.24 1.09; H -1.22 3.06 0.98; H -2.46 0.93 0.98; H 1.27 3.02 0.97; H 3.71 -1.21 0.99"}, "minima_on_its_two_sides_in_rev-vdW-DF2": {"outer": {"is": "shallow", "depth_Å": 0.65, "eV_against_the_top_on_the_structures_mesh": -0.58}, "inner": {"is": "shallow", "depth_Å": 1.48, "eV_against_the_top_on_the_structures_mesh": -0.12}}}}, "run_times": ["rev-vdW-DF2 single points on a crystal at several volumes in VASP (2 atoms): 432 s on 16 vCPUs (AMD EPYC).", "RPBE single points on a crystal at several volumes in VASP (2 atoms): 76 s on 16 vCPUs (AMD EPYC).", "BEEF-vdW single points on a crystal at several volumes in VASP (2 atoms): 399 s on 16 vCPUs (AMD EPYC).", "r²SCAN+rVV10 single points on a crystal at several volumes in VASP (2 atoms): 214 s on 16 vCPUs (AMD EPYC).", "a search with the learned potential PET-MAD, 9 runs (54 to 61 atoms): 24 to 3,524 s each on 16 vCPUs (AMD EPYC, Intel Xeon).", "rev-vdW-DF2 relaxation of a slab in VASP, with the learned potential PET-MAD choosing the steps, 18 runs (54 to 61 atoms): 1,982 to 4,056 s each on 16 vCPUs (AMD EPYC, Intel Xeon).", "rev-vdW-DF2 single point on a slab in VASP, with Bader's charges by critic2, 9 runs (54 to 61 atoms): 1,778 to 4,192 s each on 16 vCPUs (AMD EPYC, Intel Xeon).", "RPBE, BEEF-vdW and r²SCAN+rVV10 single points on a slab in VASP, 6 runs (54 to 61 atoms): 6,280 to 11,946 s each on 16 vCPUs (AMD EPYC, Intel Xeon).", "rev-vdW-DF2 test for spin, force constants of a guest, and single point without it in VASP, 5 runs (61 atoms): 3,039 to 3,838 s each on 16 vCPUs (AMD EPYC, Intel Xeon).", "rev-vdW-DF2 search for a saddle in VASP, with the learned potential PET-MAD choosing the steps, 16 runs (61 atoms): 2,447 to 5,810 s each on 16 vCPUs (AMD EPYC, Intel Xeon).", "rev-vdW-DF2 relaxations from a saddle's two sides in VASP, with the learned potential PET-MAD choosing the steps, 3 runs (61 atoms): 4,229 to 6,408 s each on 16 vCPUs (AMD EPYC, Intel Xeon).", "rev-vdW-DF2 relaxation of a molecule, and its single points in four functionals, in VASP (2 atoms): 132 s on 16 vCPUs (AMD EPYC)."]}